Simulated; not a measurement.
{"formula": "C5H5Cl2Ru", "space_group": "C2/c", "property": "electric field gradients and quadrupole couplings", "method": {"name": "r²SCAN+rVV10", "program": "dft", "known_error": "In our tests on 74 crystals, 83 quadrupole couplings of various elements lay typically 10% from the measured ones, and within 25% four times in five, though small ones can be far off."}, "notes": ["The gradients are for atoms at rest. Vzz is the tensor's principal value of largest size. A coupling is the size of eQVzz/h, for the isotope's tabulated quadrupole moment Q (Stone, IAEA, INDC(NDS)-0833, 2021). A site's number counts its element's sites in the structure's order.", "Our tests had no ²H. Where water or a CH₃, NH₃ or NH₄ group turns, a measured coupling is an average, and can be far smaller."], "caution": "Some of these results are doubtful; see the notes after them.", "structure": {"cell": {"a": 7.024, "b": 12.406, "c": 14.377, "beta": 99.04}, "sites": [["Ru", "8f", 0.1353, 0.035, 0.3308], ["C", "8f", 0.1057, 0.2078, 0.3557], ["C", "8f", 0.1002, 0.3799, 0.6186], ["C", "8f", 0.1229, 0.1564, 0.4452], ["C", "8f", 0.197, 0.3968, 0.5392], ["C", "8f", 0.2235, 0.3143, 0.6841], ["H", "8f", 0.014, 0.258, 0.1737], ["H", "8f", 0.0157, 0.1561, 0.4918], ["H", "8f", 0.0414, 0.4091, 0.8737], ["H", "8f", 0.1449, 0.4464, 0.479], ["H", "8f", 0.1916, 0.2839, 0.7504], ["Cl", "8f", 0.1823, 0.0387, 0.6848], ["Cl", "8f", 0.2413, 0.1328, 0.9022]], "relaxed_in": "r²SCAN+rVV10", "starting_structure": "a measured one from the Crystallography Open Database"}, "values": {"sites": {"Ru": {"Vzz_1e21_V_per_m2": 8.04, "asymmetry": 0.9, "isotope": "101Ru", "quadrupole_coupling_size_MHz": 89.5, "highest_NQR_line_MHz": 24.0}, "C1": {"Vzz_1e21_V_per_m2": 3.39, "asymmetry": 0.37}, "C2": {"Vzz_1e21_V_per_m2": 2.61, "asymmetry": 0.42}, "C3": {"Vzz_1e21_V_per_m2": 3.55, "asymmetry": 0.32}, "C4": {"Vzz_1e21_V_per_m2": 3.98, "asymmetry": 0.26}, "C5": {"Vzz_1e21_V_per_m2": 2.98, "asymmetry": 0.38}, "H1": {"Vzz_1e21_V_per_m2": 2.88, "asymmetry": 0.03, "isotope": "2H", "quadrupole_coupling_size_MHz": 0.199, "highest_NQR_line_MHz": 0.151}, "H2": {"Vzz_1e21_V_per_m2": 2.72, "asymmetry": 0.04, "isotope": "2H", "quadrupole_coupling_size_MHz": 0.188, "highest_NQR_line_MHz": 0.143}, "H3": {"Vzz_1e21_V_per_m2": 2.87, "asymmetry": 0.06, "isotope": "2H", "quadrupole_coupling_size_MHz": 0.198, "highest_NQR_line_MHz": 0.152}, "H4": {"Vzz_1e21_V_per_m2": 2.93, "asymmetry": 0.03, "isotope": "2H", "quadrupole_coupling_size_MHz": 0.203, "highest_NQR_line_MHz": 0.154}, "H5": {"Vzz_1e21_V_per_m2": 2.82, "asymmetry": 0.06, "isotope": "2H", "quadrupole_coupling_size_MHz": 0.195, "highest_NQR_line_MHz": 0.149}, "Cl1": {"Vzz_1e21_V_per_m2": -18.5, "asymmetry": 0.06, "Vzz_axis": "at 90° to its shortest bond (to Ru)", "isotope": "35Cl", "quadrupole_coupling_size_MHz": 36.5, "highest_NQR_line_MHz": 18.3}, "Cl2": {"Vzz_1e21_V_per_m2": 20.8, "asymmetry": 0.02, "Vzz_axis": "towards a neighbouring Ru", "isotope": "35Cl", "quadrupole_coupling_size_MHz": 41.1, "highest_NQR_line_MHz": 20.6}}}, "ground_state": {"method": "r²SCAN+rVV10", "program": "dft", "energy_above_hull_meV_per_atom": 145, "magnetic_order": "none"}, "notes_on_the_results": {"notes": ["By Löwdin's projections, Cl1's p orbital along the axis of Vzz holds 1.97 electrons, and the two across it 1.68 each on average; Cl2's p orbital along the axis of Vzz holds 1.60 electrons, and the two across it 1.95 each on average. These counts move charge from anions to cations, so they compare only between sites with like neighbours, and to about 0.03 electron. In our tests such counts followed large changes of a gradient, but not always those of about 10%.", "Where the asymmetry is near 1, Vzz's sign and axis say little.", "The remaining notes are on the crystal's structure and ground state.", "In our tests on crystals of molecules, so narrow a gap in r²SCAN+rVV10 was typically 25 to 40% narrower than HSE06's."]}, "run_times": {"this_property": ["r²SCAN+rVV10 single point with electric field gradients (52 atoms, 75 k-points): 19 s on 16 vCPUs (AMD EPYC).", "r²SCAN+rVV10 single point (52 atoms, 75 k-points): 28 s on 16 vCPUs (AMD EPYC).", "Together these used 13 vCPU-minutes."]}}